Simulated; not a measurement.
{"formula": "ZrCu4Zn", "space_group": "F-43m", "property": "electron–phonon coupling and superconductivity", "method": {"name": "Harmonic phonons and their coupling to the electrons by linear response in r²SCAN, without spin–orbit coupling, and then the isotropic Eliashberg equations, with an assumed μ* of 0.13, the conventional value (arXiv:cond-mat/9604124), which we take at the phonons' root mean square energy", "program": "dft", "known_error": "In our tests on 39 superconductors it gave 0.3 to 5.5 times the measured transition temperature, and typically 1.3 times, on 20 its λ was typically 1.5 times the value inferred from experiment, and a few metals that hardly superconduct, or don't, got transitions of up to 12 K."}, "notes": ["The mesh of phonons stands for a supercell 12 Å wide. The electrons' smearing of 0.4 eV, with which the phonons were calculated, can hide a weak charge-density wave. For the sums over the Fermi surface, the phonons and their coupling were interpolated onto a much denser mesh.", "A transition temperature of zero means that none was found down to 0.1 K."], "structure": {"cell": {"a": 6.878}, "sites": [["Zr", "4a", 0, 0, 0], ["Cu", "16e", 0.6245, 0.6245, 0.6245], ["Zn", "4c", 0.25, 0.25, 0.25]], "relaxed_in": "r²SCAN", "starting_structure": "a calculated one from the Alexandria database"}, "values": {"electron_phonon_coupling_lambda": 0.12, "lambda_by_the_element_that_moves": {"Zr": 0.03, "Cu": 0.07, "Zn": 0.02}, "three_lowest_branches_share_of_lambda_percent": 21, "most_strongly_coupled_share_of_the_zone_that_gives_half_of_lambda_percent": 26, "superconducting_temperature_K": 0.0, "superconducting_temperature_at_other_mu_star_K": {"0.10": 0, "0.16": 0}, "superconducting_temperature_anisotropic_K": 0.0, "sommerfeld_coefficient_with_phonon_enhancement_mJ_per_K2_per_mol_of_formula_units": 2.7, "states_of_both_spins_at_fermi_level_per_eV_per_atom": 0.17, "plasma_energy_eV": 1.7, "root_mean_square_fermi_speed_1e6_m_per_s": 0.3, "coupling_weighted_logarithmic_mean_phonon_energy_meV": 16, "coupling_weighted_root_mean_square_phonon_energy_meV": 18, "lambda_times_mean_square_phonon_energy_meV2": 39, "phonon_energy_below_which_half_of_lambda_lies_meV": 16, "highest_phonon_energy_meV": 43}, "ground_state": {"method": "r²SCAN", "program": "dft", "energy_above_hull_meV_per_atom": 0, "magnetic_order": "none"}, "notes_on_the_results": {"notes": ["With an eighth of the points on the mesh for the Fermi surface, λ comes out within 1%. The full mesh's density of states is within 3% of the converged one. The phonons' own mesh wasn't refined. At q = (0.5, 0.5, 0.5) in the reciprocal axes of the cell that is given, where a distortion would double the primitive cell, the phonons are merely interpolated, so an instability there could be missed."]}, "run_times": {"this_property": ["r²SCAN single point, 2 runs (6 atoms): 6 s (5×5×5 k-mesh) and 13 s (10×10×10 k-mesh) on 4 vCPUs (Intel Xeon).", "r²SCAN relaxation (6 atoms, 8×8×8 k-mesh, 2 steps): 11 s on 4 vCPUs (Intel Xeon).", "r²SCAN DFPT electron–phonon coupling with its ground state, Boltzmann resistivity and Eliashberg equations (6 atoms, 432 k-points, 16-point q-mesh, 8,192-point fine k- and q-mesh): 17 min on 16 vCPUs (Intel Xeon).", "Together these used 4.6 vCPU-hours."]}}